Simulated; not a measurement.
{"formula": "LaYC4", "space_group": "C2/m", "property": "Bader charges", "method": {"name": "r²SCAN, with Bader's analysis of the density", "program": "our DFT code", "known_error": "In our tests on over 100 crystals, our DFT code's and VASP's mean charges of an element differed by 0.01 e in the median, and by about 0.3 e at most, in perchlorates, where our DFT code's match a calculation with all the electrons."}, "notes": ["A Bader charge is not an oxidation state: in a salt it's usually smaller, and in an alloy it also counts how the atoms share the space.", "Our own script averages the atoms' charges, and gives any maximum of the density on a bond between two like atoms of a non-metal or metalloid to those atoms.", "Electrons between the atoms, as in an electride, count as an atom's unless the density has a maximum there."], "values": {"mean_charges_e": {"La": 1.81, "Y": 1.98, "C": -0.95}, "mean_basin_volumes_Å3": {"La": 20.3, "Y": 14.0, "C": 14.6}}, "structure": {"cell": {"a": 7.534, "b": 3.793, "c": 7.35, "beta": 117.95}, "sites": [["La", "2a", 0, 0, 0], ["Y", "2d", 0, 0.5, 0.5], ["C", "4i", 0.1914, 0, 0.7788], ["C", "4i", 0.2962, 0, 0.6816]], "relaxed_in": "r²SCAN", "starting_structure": "a calculated one from the Alexandria database"}, "ground_state": {"method": "r²SCAN", "program": "our DFT code", "energy_above_hull_meV_per_atom": 38, "magnetic_order": "none"}, "run_times": {"this_property": ["Our DFT code, r²SCAN single point with Bader charges (6 atoms, 980 k-points): 19 s on 4 vCPUs (AMD EPYC)."]}}